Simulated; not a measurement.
{"formula": "AlPO4", "space_group": "P6_3mc", "property": "Bader charges", "method": {"name": "r²SCAN, with Bader's analysis of the density", "program": "our DFT code", "known_error": "In our tests on over 100 crystals, our DFT code's and VASP's mean charges of an element differed by 0.01 e in the median, and by about 0.3 e at most, in perchlorates, where our DFT code's match a calculation with all the electrons."}, "notes": ["A Bader charge is not an oxidation state: in a salt it's usually smaller, and in an alloy it also counts how the atoms share the space.", "Our own script averages the atoms' charges, and gives any maximum of the density on a bond between two like atoms of a non-metal or metalloid to those atoms.", "The remaining notes are on the crystal's structure and ground state.", "The gap in r²SCAN is typically 20 to 30% too narrow, by our tests."], "caution": "The crystal's structure or ground state is in some doubt; see the notes after the results.", "values": {"mean_charges_e": {"Al": 2.62, "P": 3.97, "O": -1.65}, "mean_basin_volumes_Å3": {"Al": 3.5, "P": 2.6, "O": 18.8}}, "structure": {"cell": {"a": 5.299, "c": 8.641}, "sites": [["Al", "2b", "1/3", "2/3", 0], ["P", "2b", "1/3", "2/3", 0.3753], ["O", "2b", "1/3", "2/3", 0.1996], ["O", "6c", 0.4893, 0.5107, 0.4339]], "relaxed_in": "r²SCAN", "starting_structure": "a calculated one from the Materials Project"}, "ground_state": {"method": "r²SCAN", "program": "our DFT code", "energy_above_hull_meV_per_atom": 25, "magnetic_order": "none"}, "notes_on_the_results": {"notes": ["The basins leave out 23% of the cell, where the density is under 0.001 electrons per bohr³.", "The remaining notes are on the crystal's structure and ground state.", "The crystal lies 25 meV per atom above another structure of this formula, a measured one (COD 9010367) in space group P3_121."]}, "run_times": {"this_property": ["Our DFT code, r²SCAN single point with Bader charges (12 atoms, 245 k-points): 25 s on 4 vCPUs (AMD EPYC)."]}}